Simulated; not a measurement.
{"formula": "BaB2O4", "space_group": "R3c", "property": "electronic permittivity and Born charges", "method": {"name": "HSE06 perturbation theory, with the ions held, on the structure from r²SCAN", "program": "dft", "known_error": "In our tests of HSE06 on 19 crystals without moments, the electronic permittivity was typically 2% from the measured one, and at worst 35% too low."}, "notes": ["The indices and the reflectance, at normal incidence, hold well below the gap and above the vibrations, and the polarisability is by Clausius and Mossotti's relation. A single permittivity is a mean over directions, and the single index and the reflectance follow from the mean electronic permittivity. The principal indices are listed lowest first, and the birefringence is their spread.", "Tensors have x along a and y in the plane of a and b, and a Born tensor is that of the atom at its site's listed position, with a row for each direction of the field. An element's sites are numbered in the structure's order.", "The structure's stability wasn't tested in HSE06.", "The remaining notes are on the crystal's structure and ground state.", "A real form can lie above another if it is made at high pressure or temperature. DFT can also misrank two forms, as r²SCAN puts rutile above anatase, and hcp Co above bcc.", "The gap in r²SCAN is typically 20 to 30% too narrow, by our tests."], "structure": {"cell": {"a": 12.57, "c": 12.701}, "sites": [["Ba", "18b", 0.0032, 0.3601, 0], ["B", "18b", 0.1232, 0.0221, 0.1382], ["B", "18b", 0.1296, 0.0426, 0.8761], ["O", "18b", 0.0218, 0.1186, 0.6357], ["O", "18b", 0.0413, 0.1241, 0.3782], ["O", "18b", 0.1417, 0.4288, 0.8116], ["O", "18b", 0.1696, 0.4177, 0.5374]], "relaxed_in": "r²SCAN", "starting_structure": "a measured one from the Crystallography Open Database"}, "values": {"electronic_permittivity": 2.61, "refractive_index": 1.62, "principal_refractive_indices": [1.539, 1.655, 1.655], "birefringence": 0.116, "reflectance_below_the_gap": 0.056, "electronic_polarisability_Å3_per_formula_unit": 8.07, "electronic_permittivity_tensor": [[2.74, 0, 0], [0, 2.74, 0], [0, 0, 2.37]], "born_charges_e": [{"site": "Ba", "mean": 2.66, "tensor": [[2.76, -0.04, -0.15], [0.17, 2.73, -0.09], [-0.09, -0.03, 2.48]]}, {"site": "B1", "mean": 2.07, "tensor": [[3.03, 0.25, 0.11], [0.26, 2.36, 0.04], [0.03, 0.01, 0.83]]}, {"site": "B2", "mean": 2.03, "tensor": [[2.89, 0.37, -0.08], [0.28, 2.41, -0.04], [0.01, 0.01, 0.8]]}, {"site": "O1", "mean": -1.61, "tensor": [[-2.6, -0.25, 0.04], [-0.26, -1.55, -0.03], [0.02, 0, -0.66]]}, {"site": "O2", "mean": -1.6, "tensor": [[-2.64, -0.04, -0.06], [-0.14, -1.49, 0.04], [-0.04, 0.02, -0.67]]}, {"site": "O3", "mean": -1.8, "tensor": [[-1.62, -0.41, -0.09], [-0.49, -2.34, -0.03], [-0.09, -0.09, -1.46]]}, {"site": "O4", "mean": -1.76, "tensor": [[-1.62, -0.29, 0.15], [-0.28, -2.32, 0.03], [0.17, 0.07, -1.32]]}]}, "measured": ["The measured refractive index is 1.539, for light of 1,045 nm polarised along c (quoted by Sun et al., Molecules, 2023).", "The measured refractive index is 1.655, for light of 1,045 nm polarised in the basal plane (quoted by Sun et al., Molecules, 2023).", "An index that is measured with visible or near-infrared light lies above its long-wavelength limit, and the more so the nearer the light is to the gap.", "Measured: refractive index 1.66 (β, single crystal).", "Measured: refractive index 1.67 (single crystal).", "Measured: size of the birefringence 0.1127 (β, at 1064 nm).", "Measured: size of the birefringence 0.113 (β, single crystal, at 1014 nm)."], "ground_state": {"method": "r²SCAN", "program": "dft", "energy_above_hull_meV_per_atom": 8, "magnetic_order": "none"}, "notes_on_the_results": {"notes": ["The remaining notes are on the crystal's structure and ground state.", "The crystal lies 8 meV per atom above another structure of this formula, one from our own calculations in space group P2_1/c."]}, "run_times": {"this_property": ["HSE06 single point (42 atoms, 2×2×2 k-mesh): 25 s on 16 vCPUs (AMD EPYC).", "HSE06 DFPT permittivity and Born charges with their ground state (42 atoms, 2×2×2 k-mesh): 5.2 min on 32 vCPUs (AMD EPYC).", "Together these used 2.9 vCPU-hours."]}}